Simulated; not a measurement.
{"formula": "La6Co2In", "space_group": "Immm", "property": "Bader charges", "method": {"name": "r²SCAN, with Bader's analysis of the density", "program": "our DFT code", "known_error": "In our tests on over 100 crystals, our DFT code's and VASP's mean charges of an element differed by 0.01 e in the median, and by about 0.3 e at most, in perchlorates, where our DFT code's match a calculation with all the electrons."}, "notes": ["Sites are numbered by element in the order of the structure's list, and are given only where an element's atoms differ by 0.05 e or more.", "A Bader charge is not an oxidation state: in a salt it's usually smaller, and in an alloy it also counts how the atoms share the space.", "Our own script averages the atoms' charges, and gives any maximum of the density on a bond between two like atoms of a non-metal or metalloid to those atoms.", "Electrons between the atoms, as in an electride, count as an atom's unless the density has a maximum there.", "The remaining notes are on the crystal's structure and ground state.", "r²SCAN puts the magnetic metals Cr, Fe and Co too low in energy beside many of their compounds, so one that has been made can seem unstable, most of all where that element is among its competing phases."], "structure": {"cell": {"a": 9.43, "b": 10.497, "c": 10.605}, "sites": [["La", "8l", 0, 0.2937, 0.2221], ["La", "8m", 0.1845, 0, 0.1681], ["La", "8n", 0.3025, 0.3282, 0], ["Co", "4g", 0, 0.2238, 0], ["Co", "4i", 0, 0, 0.3485], ["In", "2b", 0, 0.5, 0.5], ["In", "2d", 0.5, 0, 0.5]], "relaxed_in": "r²SCAN", "starting_structure": "a calculated one from the Alexandria database"}, "values": {"mean_charges_e": {"La": 0.75, "Co": -1.48, "In": -1.54}, "charges_of_unlike_sites_e": {"La1": 0.53, "La2": 0.82, "La3": 0.9, "In1": -1.76, "In2": -1.32}, "mean_basin_volumes_Å3": {"La": 29.3, "Co": 23.5, "In": 39.7}}, "ground_state": {"method": "r²SCAN", "program": "our DFT code", "energy_above_hull_meV_per_atom": 43, "magnetic_order": "none"}, "run_times": {"this_property": ["Our DFT code, r²SCAN single point with Bader charges (18 atoms, 192 k-points): 49 s on 16 vCPUs (Intel Xeon)."]}}